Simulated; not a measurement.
{"formula": "HfOS", "space_group": "P2_13", "property": "Seebeck coefficient against doping and temperature", "of": {"carriers": "holes"}, "method": {"name": "Boltzmann equation at a constant relaxation time, on r²SCAN's bands with spin–orbit coupling", "program": "The DFT code and BoltzTraP2 26.3.1"}, "notes": ["BoltzTraP2 interpolated the bands from 58 k-points that symmetry leaves distinct, and misses further points near the edges by about 4 meV.", "Each mass is that of one parabolic band with as many holes and the same conductivity or Seebeck coefficient.", "While one sign of carrier conducts, the coefficient depends on how the relaxation time changes with energy, and not on its length. The second set of values has scattering in proportion to the density of states, which in doped crystals missed measurements by more, nearly always falling short, and sometimes had the wrong sign.", "Doping only moves the Fermi level in the static crystal's bands, which is crude at 10²¹ per cm³. Phonon drag and polarons are left out, and whether the crystal can be so doped or so heated isn't calculated.", "The remaining notes are on the crystal's structure and ground state.", "The gap in r²SCAN is typically 20 to 30% too narrow, by our tests.", "With spin–orbit coupling a gap in r²SCAN is usually too narrow, so it needn't be nearer the real one than the gap without."], "caution": "Some of these results are doubtful; see the notes after them.", "structure": {"cell": {"a": 5.681}, "sites": [["Hf", "4a", 0.32, 0.32, 0.32], ["O", "4a", 0.9048, 0.9048, 0.9048], ["S", "4a", 0.5812, 0.5812, 0.5812]], "relaxed_in": "r²SCAN", "starting_structure": "a calculated one from the Materials Project"}, "values": {"net_doping_per_cm3": [1e+18, 1e+19, 1e+20, 1e+21], "seebeck_coefficient_microvolt_per_K": {"300 K": [548, 352, 168, 59], "600 K": [651, 454, 262, 114], "900 K": [719, 521, 326, 156]}, "seebeck_coefficient_with_scattering_by_density_of_states_microvolt_per_K": {"300 K": [491, 296, 118, 16], "600 K": [582, 384, 193, 46], "900 K": [639, 441, 246, 78]}, "conductivity_over_relaxation_time_1e18_per_ohm_m_s": {"300 K": [0.024, 0.24, 2.3, 18], "600 K": [0.021, 0.21, 2.0, 17], "900 K": [0.018, 0.18, 1.8, 15]}, "fermi_level_below_the_valence_band_top_eV": {"300 K": [-0.1, -0.04, 0.03, 0.19], "600 K": [-0.26, -0.14, -0.01, 0.17], "900 K": [-0.45, -0.27, -0.09, 0.14]}, "conductivity_mass_in_electron_masses": {"300 K": [1.2, 1.2, 1.2, 1.6], "600 K": [1.3, 1.3, 1.4, 1.7], "900 K": [1.6, 1.6, 1.6, 1.8]}, "seebeck_mass_in_electron_masses": {"300 K": [1.5, 1.5, 1.6, 2.0], "600 K": [1.7, 1.7, 1.7, 2.1], "900 K": [1.9, 1.9, 1.9, 2.2]}, "highest_power_factor_over_relaxation_time_1e10_W_per_m_K2_s": {"300 K": 6.7, "600 K": 22, "900 K": 38}, "doping_at_that_power_factor_per_cm3": {"300 K": 2e+20, "600 K": 1e+21, "900 K": 1e+21}, "seebeck_coefficient_at_that_power_factor_microvolt_per_K": {"300 K": 137, "600 K": 114, "900 K": 156}, "gap_of_these_bands_eV": 3.18}, "ground_state": {"method": "r²SCAN", "program": "dft", "energy_above_hull_meV_per_atom": 0, "magnetic_order": "none"}, "notes_on_the_results": {"notes": ["The bands have a gap of 3.18 eV, against a gap of 3.29 eV without spin–orbit coupling.", "Within 0.3 eV of their top, the valence bands have maxima at Γ (one valley, shared by 2 bands) and at Γ (one valley, 0.20 eV lower).", "The highest power factor is sought among the dopings of 10¹⁷ to 10²¹ per cm³ that give the coefficient the carriers' own sign, and leave the Fermi level within 0.5 eV of the gap. At 600 and 900 K it is still rising at one of those limits.", "The remaining notes are on the crystal's structure and ground state.", "Learned potentials relaxed some other structures of this formula and put them higher, and DFT didn't calculate them, so one may still be lower."], "on_the_method": {"known_error": "In our only tests with gaps over 1 eV in r²SCAN, on three oxides and TiCoSb, whose gaps reach 2.2 eV, it fell short of all 14 measured coefficients, typically by a third."}}, "run_times": {"this_property": ["r²SCAN+SOC single point with band energies, 2 runs (12 atoms, 54 k-points): 16 s (bands at 22 k-points) and 32 s (bands at 72 k-points) on 16 vCPUs (AMD EPYC).", "r²SCAN+SOC single point with band energies (12 atoms, 54 k-points, bands at 4 k-points): 26 s on 4 vCPUs (AMD EPYC).", "BoltzTraP2, band interpolation and Boltzmann transport (12 atoms, 22 bands, 58 irreducible k-points): 7 s on 4 vCPUs (AMD EPYC).", "BoltzTraP2, band interpolation and search for valleys (12 atoms, 22 bands, 58 irreducible k-points): 3 s on 4 vCPUs (AMD EPYC).", "Together these used 15 vCPU-minutes."]}}